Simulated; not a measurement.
{"formula": "LaYZnIn", "space_group": "F-43m", "property": "orbital make-up of the electronic states", "method": {"name": "r²SCAN, with Löwdin's projections of the states", "program": "our DFT code", "known_error": "In our tests on 61 crystals, our DFT code and VASP agreed within 0.05 eV on a centre and 1 point on a share nine times in ten, but another choice of orbitals often changes a share by 10 to 60% of itself, and typically moves a centre by 0.1 eV, or by 0.3 for an early metal's d and 0.7 for a metal's p."}, "notes": ["Our DFT code projects the states on free atoms' orbitals, made orthogonal by Löwdin's method, and our own script averages over energy, so counts and shares are approximate.", "A shell's centre is the mean energy of the middle 80% of its filled states, over all its element's atoms, and its marks are the means around their 10% and 90% points. Its count includes its share of the bonds, so a formally empty shell has one too.", "In our tests against measurement (in arXiv:1505.05245 and arXiv:2007.11150), r²SCAN put the d states of Zn and Cd 1.6 to 3.2 eV too high.", "Energies are from the Fermi level, and states are counted down to −12 eV, or −17 for La 5d, Y 4d, Zn 3d, In 5s and In 5p. A shell may have gaps between its marks, so its centre is a mean and needn't be a level. Weight in a distant band can pull a mark far out, and the centre too.", "Densities of states are of both spins, and are converged to about 5%, except beside narrow peaks and in dips. Those at the Fermi level are averaged over about 0.1 eV, so beside a steep edge they take in its tail.", "The rest of the states lies in shells that aren't named, such as most elements' outer s, or in no orbital, as between the atoms. Most metals' empty p shells aren't projected on, so their neighbours' counts and shares take in part of that weight.", "The d shells of La and Y are wide enough to take in part of the neighbours' states, so their weight in the filled states and at the Fermi level can be too high.", "The f shell of La is empty in the free atom, so its count is mixed in from other states, and its weight in the filled states and at the Fermi level depends much on the projection.", "These states are calculated without spin–orbit coupling, which would split In 5p."], "values": {"filled_shells": {"La 5d": {"electrons_per_atom": 2.6, "centre_eV": -1.8, "lower_mark_eV": -4.9, "upper_mark_eV": -0.2}, "La 4f": {"electrons_per_atom": 0.1, "centre_eV": -0.92, "lower_mark_eV": -3.1, "upper_mark_eV": -0.1}, "Y 4d": {"electrons_per_atom": 2.0, "centre_eV": -1.59, "lower_mark_eV": -4.8, "upper_mark_eV": -0.1}, "Zn 3d": {"electrons_per_atom": 10.0, "centre_eV": -7.16, "lower_mark_eV": -7.2, "upper_mark_eV": -7.1}, "In 5s": {"electrons_per_atom": 1.2, "centre_eV": -5.5, "lower_mark_eV": -6.5, "upper_mark_eV": -3.7}, "In 5p": {"electrons_per_atom": 2.5, "centre_eV": -1.52, "lower_mark_eV": -3.7, "upper_mark_eV": -0.5}}, "states_at_the_fermi_level_per_eV_per_atom": 0.8, "mean_states_per_eV_per_atom_in_ranges_from_the_fermi_level": {"−1.5 to 0 eV": 0.74, "−0.3 to 0 eV": 0.91, "0 to 0.3 eV": 0.66, "0 to 1.5 eV": 1.02}, "shares_at_the_fermi_level_percent": {"Y 4d": 41, "La 5d": 38, "In 5p": 5, "La 4f": 3, "In 5s": 1, "the rest": 11}, "states_at_the_fermi_level_per_eV_per_atom_of_its_element": {"La 5d": 1.22, "La 4f": 0.1, "Y 4d": 1.31, "Zn 3d": 0.012, "In 5s": 0.03, "In 5p": 0.15}}, "structure": {"cell": {"a": 7.562}, "sites": [["La", "4a", 0, 0, 0], ["Y", "4b", 0.5, 0.5, 0.5], ["Zn", "4c", 0.25, 0.25, 0.25], ["In", "4d", 0.75, 0.75, 0.75]], "relaxed_in": "r²SCAN", "starting_structure": "a calculated one from the Alexandria database"}, "ground_state": {"method": "r²SCAN", "program": "our DFT code", "energy_above_hull_meV_per_atom": 57, "magnetic_order": "none"}, "notes_on_the_results": {"notes": ["Within 1.5 eV of the Fermi level the density of states, per eV and atom and averaged over about 0.1 eV, is highest (2.05) at +1.35 eV. Within 1.5 eV of the Fermi level it is lowest (0.31) at +0.60 eV."]}, "run_times": {"this_property": ["Our DFT code, r²SCAN single point with density of states (4 atoms, 8×8×8 k-mesh, 15×15×15 k-mesh for the density of states): 28 s on 4 vCPUs (Intel Xeon)."]}}